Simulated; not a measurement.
{"formula": "MgZn2(AsO4)2", "space_group": "P2_1/c", "property": "phonon spectrum", "method": {"name": "harmonic phonons by finite displacements in r²SCAN", "program": "The DFT code for the forces and phonopy 4.13 for the interpolation, with our own scripts for the force constants and sums", "known_error": "In our tests of r²SCAN on insulators without moments, the highest optical frequency at Γ, without any longitudinal shift, was typically 1.3% from the measured one (91 crystals) and the entropy at 298 K 1.2% (62), with nine in ten within about 6 and 4%, but one soft polar mode was 30% too low."}, "notes": ["The force constants are from frozen waves at 8 distinct wavevectors, on a superlattice that is at least 10 Å across.", "The LO–TO splitting is from Born charges and ε∞ found by perturbation theory with r²SCAN.", "The optical frequencies at Γ are without the shift of the longitudinal modes.", "The sums over the modes are given whether or not the crystal survives to each temperature, and leave out anharmonicity and thermal expansion.", "An instability between the calculated wavevectors could be missed, as could a weak one to a uniform strain.", "The Debye temperature is that of a Debye spectrum with the same mean frequency, and can lie far from the usual one, which rests on the sound waves.", "The dispersion's lines are in the reciprocal axes of the conventional cell, and run from Γ up to the wave that doubles the primitive cell. A point with * is interpolated, which is least sure for the lowest branches, and can make a real mode imaginary. At ζ = 0 the longitudinal modes have their shift for that direction.", "Wavevectors q are in the reciprocal axes of the conventional cell.", "The remaining notes are on the crystal's structure and ground state.", "The gap in r²SCAN is typically 20 to 30% too narrow, by our tests."], "values": {"has_imaginary_modes": false, "highest_frequency_cm-1": 931, "optical_frequencies_at_gamma_cm-1": [75, 83, 91, 94, 95, 99, 105, 113, 123, 131, 134, 139, 145, 162, 162, 169, 183, 185, 188, 195, 202, 209, 220, 224, 232, 236, 246, 251, 259, 266, 278, 279, 288, 296, 299, 301, 304, 341, 346, 357, 364, 368, 373, 385, 403, 420, 428, 441, 442, 447, 455, 468, 474, 491, 491, 496, 524, 526, 543, 771, 773, 784, 809, 811, 821, 834, 845, 847, 849, 873, 877, 877, 888, 889, 906], "highest_longitudinal_frequency_at_gamma_cm-1": 931, "frequencies_at_zone_boundary_cm-1": {"q = (1/2, 0, 0)": [42, 49, 78, 91, 95, 96, 105, 112, 118, 128, 128, 134, 138, 143, 145, 160, 163, 168, 170, 181, 190, 194, 208, 214, 214, 215, 220, 236, 241, 241, 254, 258, 261, 265, 279, 283, 288, 295, 310, 327, 340, 350, 353, 364, 366, 389, 396, 404, 425, 428, 438, 439, 445, 458, 464, 472, 487, 494, 504, 514, 531, 556, 773, 780, 786, 788, 804, 810, 841, 866, 866, 868, 879, 886, 887, 891, 919, 923], "q = (0, 1/2, 0)": [49, 49, 56, 56, 87, 87, 91, 91, 108, 108, 120, 120, 132, 132, 149, 149, 156, 156, 169, 169, 188, 188, 197, 197, 219, 219, 235, 235, 238, 238, 262, 262, 272, 272, 286, 286, 294, 294, 300, 300, 347, 347, 364, 364, 369, 369, 398, 398, 423, 423, 444, 444, 446, 446, 492, 492, 496, 496, 517, 517, 536, 536, 778, 778, 803, 803, 833, 833, 842, 842, 848, 848, 875, 875, 893, 893, 894, 894], "q = (0, 0, 1/2)": [56, 56, 60, 60, 80, 80, 82, 82, 107, 107, 125, 125, 130, 130, 150, 150, 157, 157, 165, 165, 184, 184, 192, 192, 227, 227, 234, 234, 248, 248, 262, 262, 273, 273, 279, 279, 296, 296, 313, 313, 344, 344, 364, 364, 370, 370, 393, 393, 426, 426, 445, 445, 451, 451, 466, 466, 494, 494, 522, 522, 547, 547, 773, 773, 793, 793, 823, 823, 846, 846, 848, 848, 879, 879, 887, 887, 913, 913], "q = (0, 1/2, 1/2)": [58, 58, 70, 70, 70, 70, 98, 98, 108, 108, 124, 124, 134, 134, 144, 144, 158, 158, 174, 174, 179, 179, 195, 195, 216, 216, 236, 236, 244, 244, 253, 253, 264, 264, 290, 290, 303, 303, 306, 306, 349, 349, 351, 351, 385, 385, 390, 390, 423, 423, 440, 440, 446, 446, 484, 484, 494, 494, 527, 527, 538, 538, 781, 781, 788, 788, 826, 826, 844, 844, 846, 846, 880, 880, 888, 888, 908, 908], "q = (1/2, 1/2, 0)": [63, 63, 69, 69, 99, 99, 107, 107, 120, 120, 128, 128, 142, 142, 163, 163, 170, 170, 181, 181, 188, 188, 206, 206, 216, 216, 232, 232, 241, 241, 249, 249, 261, 261, 274, 274, 297, 297, 314, 314, 343, 343, 359, 359, 379, 379, 405, 405, 420, 420, 439, 439, 458, 458, 470, 470, 490, 490, 505, 505, 545, 545, 780, 780, 782, 782, 806, 806, 852, 852, 867, 867, 877, 877, 907, 907, 909, 909], "q = (1/2, 0, 1/2)": [70, 70, 78, 78, 93, 93, 111, 111, 126, 126, 135, 135, 144, 144, 155, 155, 156, 156, 175, 175, 187, 187, 206, 206, 212, 212, 234, 234, 251, 251, 254, 254, 267, 267, 272, 272, 292, 292, 315, 315, 343, 343, 355, 355, 386, 386, 394, 394, 429, 429, 436, 436, 454, 454, 470, 470, 492, 492, 522, 522, 536, 536, 775, 775, 790, 790, 803, 803, 852, 852, 866, 866, 881, 881, 894, 894, 922, 922], "q = (1/2, 1/2, 1/2)": [73, 73, 84, 84, 91, 91, 111, 111, 123, 123, 132, 132, 141, 141, 152, 152, 165, 165, 180, 180, 190, 190, 208, 208, 224, 224, 228, 228, 239, 239, 256, 256, 258, 258, 283, 283, 290, 290, 310, 310, 349, 349, 349, 349, 382, 382, 404, 404, 425, 425, 443, 443, 451, 451, 467, 467, 490, 490, 529, 529, 530, 530, 778, 778, 786, 786, 804, 804, 856, 856, 862, 862, 878, 878, 906, 906, 911, 911]}, "dispersion_cm-1": {"(ζ, 0, 0)": {"ζ = 0": [0, 0, 0, 75, 83, 91, 94, 95, 99, 107, 117, 123, 131, 134, 139, 146, 162, 162, 169, 183, 185, 188, 195, 202, 209, 220, 225, 232, 242, 251, 254, 259, 266, 278, 279, 288, 296, 301, 304, 341, 342, 351, 357, 364, 373, 378, 385, 403, 428, 441, 442, 445, 448, 455, 468, 474, 491, 496, 499, 524, 529, 543, 771, 773, 785, 809, 811, 826, 834, 847, 849, 873, 877, 877, 888, 889, 906, 923], "ζ = 1/4*": [35, 47, 76, 84, 87, 94, 107, 109, 113, 123, 126, 129, 138, 143, 146, 147, 155, 157, 164, 174, 184, 186, 191, 205, 212, 221, 229, 231, 242, 243, 251, 257, 268, 279, 280, 282, 301, 304, 313, 314, 340, 345, 359, 360, 373, 387, 398, 400, 426, 431, 436, 442, 455, 456, 459, 476, 490, 496, 501, 521, 527, 552, 772, 776, 786, 795, 809, 813, 844, 858, 859, 870, 876, 880, 886, 890, 912, 923], "ζ = 1/2": [42, 49, 78, 91, 95, 96, 105, 112, 118, 128, 128, 134, 138, 143, 145, 160, 163, 168, 170, 181, 190, 194, 208, 214, 214, 215, 220, 236, 241, 241, 254, 258, 261, 265, 279, 283, 288, 295, 310, 327, 340, 350, 353, 364, 366, 389, 396, 404, 425, 428, 438, 439, 445, 458, 464, 472, 487, 494, 504, 514, 531, 556, 773, 780, 786, 788, 804, 810, 841, 866, 866, 868, 879, 886, 887, 891, 919, 923]}, "(0, ζ, 0)": {"ζ = 0": [0, 0, 0, 78, 83, 91, 94, 99, 100, 105, 113, 123, 131, 139, 139, 145, 162, 162, 174, 185, 186, 188, 195, 202, 209, 224, 232, 232, 236, 246, 259, 262, 266, 278, 279, 288, 296, 299, 303, 304, 341, 346, 358, 364, 368, 379, 385, 403, 420, 435, 441, 442, 447, 468, 474, 491, 491, 496, 515, 524, 526, 546, 771, 784, 799, 811, 821, 834, 845, 847, 849, 849, 873, 877, 877, 889, 897, 906], "ζ = 1/4*": [26, 29, 47, 73, 82, 85, 95, 95, 97, 109, 117, 124, 133, 140, 142, 147, 154, 161, 170, 182, 187, 187, 195, 199, 213, 223, 232, 235, 237, 242, 259, 266, 266, 275, 280, 289, 295, 297, 301, 303, 342, 352, 353, 368, 368, 373, 391, 402, 420, 430, 442, 443, 447, 453, 487, 491, 494, 496, 515, 521, 530, 543, 773, 782, 800, 808, 825, 835, 844, 845, 848, 849, 873, 876, 883, 890, 896, 903], "ζ = 1/2": [49, 49, 56, 56, 87, 87, 91, 91, 108, 108, 120, 120, 132, 132, 149, 149, 156, 156, 169, 169, 188, 188, 197, 197, 219, 219, 235, 235, 238, 238, 262, 262, 272, 272, 286, 286, 294, 294, 300, 300, 347, 347, 364, 364, 369, 369, 398, 398, 423, 423, 444, 444, 446, 446, 492, 492, 496, 496, 517, 517, 536, 536, 778, 778, 803, 803, 833, 833, 842, 842, 848, 848, 875, 875, 893, 893, 894, 894]}, "(0, 0, ζ)": {"ζ = 0": [0, 0, 0, 75, 83, 91, 94, 95, 99, 106, 114, 123, 131, 134, 139, 145, 162, 162, 169, 183, 188, 189, 195, 202, 209, 220, 227, 232, 241, 251, 259, 266, 268, 278, 285, 288, 296, 301, 304, 308, 341, 349, 357, 364, 373, 380, 385, 403, 424, 428, 441, 442, 450, 455, 468, 474, 491, 496, 508, 524, 543, 554, 771, 773, 786, 809, 811, 834, 845, 847, 849, 855, 873, 877, 888, 889, 906, 912], "ζ = 1/4*": [29, 31, 48, 71, 81, 81, 92, 92, 100, 104, 116, 129, 130, 139, 144, 148, 152, 162, 169, 174, 186, 187, 190, 198, 217, 227, 230, 232, 245, 248, 259, 264, 270, 280, 280, 285, 293, 300, 306, 313, 343, 346, 358, 367, 372, 374, 387, 400, 425, 428, 443, 443, 449, 454, 465, 472, 493, 493, 514, 524, 544, 552, 771, 773, 788, 801, 817, 831, 845, 847, 849, 850, 874, 883, 884, 889, 910, 913], "ζ = 1/2": [56, 56, 60, 60, 80, 80, 82, 82, 107, 107, 125, 125, 130, 130, 150, 150, 157, 157, 165, 165, 184, 184, 192, 192, 227, 227, 234, 234, 248, 248, 262, 262, 273, 273, 279, 279, 296, 296, 313, 313, 344, 344, 364, 364, 370, 370, 393, 393, 426, 426, 445, 445, 451, 451, 466, 466, 494, 494, 522, 522, 547, 547, 773, 773, 793, 793, 823, 823, 846, 846, 848, 848, 879, 879, 887, 887, 913, 913]}}, "density_of_states": {"bin_width_cm-1": 50, "percent_of_modes": [1, 8, 11, 10, 9, 9, 6, 7, 7, 7, 5, 0, 0, 0, 0, 5, 5, 8, 3]}, "mean_frequency_cm-1": 391, "mean_frequency_by_element_cm-1": {"Mg": 295, "Zn": 183, "As": 333, "O": 470}, "debye_temperature_of_the_mean_frequency_K": 751, "widest_gap_cm-1": 207, "branch_groups": [{"branches": 48, "range_cm-1": [0, 406], "kinetic_energy_percent": {"O": 47, "Zn": 24, "As": 18, "Mg": 11}}, {"branches": 14, "range_cm-1": [418, 564], "kinetic_energy_percent": {"O": 82}}, {"branches": 16, "range_cm-1": [771, 931], "kinetic_energy_percent": {"O": 86, "As": 13}}], "zero_point_energy_meV_per_atom": 72.8, "vibrational_free_energy_meV_per_atom": {"50 K": 73, "100 K": 71, "200 K": 61, "298 K": 45, "600 K": -41, "1000 K": -209}, "vibrational_entropy_J_per_K_mol_atoms": {"50 K": 1.5, "100 K": 5.2, "200 K": 13.0, "298 K": 19.6, "600 K": 34.1, "1000 K": 46.1}, "isochoric_heat_capacity_J_per_K_mol_atoms": {"50 K": 3.1, "100 K": 8.1, "200 K": 14.6, "298 K": 18.3, "600 K": 22.6, "1000 K": 24.0}, "isochoric_specific_heat_at_298_K_J_per_g_K": 0.549, "mean_on_site_force_constant_N_per_m": {"Mg": 142, "Zn": 176, "As": 804, "O": 276}, "rms_displacement_along_one_axis_at_298_K_Å": {"Mg": 0.088, "Zn": 0.096, "As": 0.079, "O": 0.102}, "rms_displacement_along_one_axis_at_0_K_Å": {"Mg": 0.053, "Zn": 0.044, "As": 0.036, "O": 0.06}, "rms_displacement_by_axis_at_298_K_Å": {"Mg": {"a": 0.083, "b": 0.083, "c": 0.092}, "Zn": {"a": 0.091, "b": 0.088, "c": 0.093}, "As": {"a": 0.069, "b": 0.079, "c": 0.084}, "O": {"a": 0.099, "b": 0.097, "c": 0.105}}}, "structure": {"cell": {"a": 5.296, "b": 8.401, "c": 8.871, "beta": 119.76}, "sites": [["Mg", "2a", 0, 0, 0], ["Zn", "4e", 0.0175, 0.1388, 0.6127], ["As", "4e", 0.3536, 0.6939, 0.3062], ["O", "4e", 0.1762, 0.6278, 0.7436], ["O", "4e", 0.2132, 0.5668, 0.1357], ["O", "4e", 0.2753, 0.6365, 0.4595], ["O", "4e", 0.2847, 0.1982, 0.1155]], "relaxed_in": "r²SCAN", "starting_structure": "a calculated one from the Materials Project"}, "ground_state": {"method": "r²SCAN", "program": "dft", "energy_above_hull_meV_per_atom": 0, "magnetic_order": "none"}, "notes_on_the_results": {"notes": ["The zone's boundary is listed only where a wave doubles the cell. The softest mode there has 36% of its kinetic energy on Zn, 31% on O and 30% on As, and moves the atoms mostly along c. O moves furthest."]}, "run_times": {"this_property": ["r²SCAN single point, 43 runs (26 atoms, 32 k-points): 19 to 54 s each on 4 vCPUs, summing to 26 min.", "r²SCAN single point, 143 runs (52 atoms, 16 k-points): 9 to 47 s each on 16 vCPUs, summing to 55 min.", "r²SCAN DFPT permittivity and Born charges with their ground state (26 atoms, 36 k-points, further k-points of its own for the field's response): 51 s on 4 vCPUs (AMD EPYC).", "phonopy, phonon spectrum and thermal properties from given force constants (26 atoms): 7 s on 4 vCPUs (AMD EPYC).", "phonopy, phonon density of states from given force constants (26 atoms): 3 s on 4 vCPUs (AMD EPYC).", "phonopy, phonon dispersion from given force constants (26 atoms): 2 s on 4 vCPUs (AMD EPYC).", "Together these used 17 vCPU-hours."]}}